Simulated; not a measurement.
{"formula": "InSb", "space_group": "F-43m", "property": "point defect", "of": {"defect": "interstitial Fe"}, "method": {"name": "r²SCAN+rVV10 supercell at one k-point, searched from several starting structures in PBEsol, corrected for its size, and set against HSE06's band edges, with the energies of the states that are stable or nearly so from a larger supercell of 128 atoms", "program": "VASP 6.6.1, with our DFT code for the band edges and the permittivity, and pydefect 0.10.1 for the correction", "known_error": "Twenty-nine levels of Ti to Cu, nearly all in tetrahedral semiconductors, were 0.2 eV from measured ones on average, but both in gaps of over 3.5 eV were 0.8 too high; formation energies were 0.5 eV off for Schottky and Frenkel pairs, nearly all in halides, and a like calculation of neutral oxygen vacancies was 0.8 eV off; those tests had no larger supercell. This method failed a later check on impurities in Ge, which was that check's only host with a gap under 1 eV. It missed 7 of 21 measured levels, and we allowed at most a fifth. With each missed one put at a band edge, it was off by 24% of the gap on average, and a guess of mid-gap by 23%. That leaves out 9 more, which it hadn't settled or hadn't been run for."}, "notes": ["Charges from +4 to −2 were calculated, in a supercell of 54 atoms whose images lie 13.8 Å apart. There, at one mean-value k-point, away from Γ, VASP relaxed 42 defect structures with PBEsol, and then, with r²SCAN+rVV10, the best at each charge that the defect held. A relaxation stops, often at its first step in the second functional, once it is predicted to gain under 4 meV more in the first or 8 meV in the second, and that gain is counted. One that runs out of steps may have up to 50 meV left. The size correction (after Kumagai and Oba) uses a static permittivity of 16.0, from our DFT code's perturbation theory with r²SCAN. That functional gives this crystal a direct gap of only 0.12 eV, so the permittivity is a rough one, from a coarse k-mesh that avoids the points of high symmetry.", "The remaining notes are on the crystal's structure and ground state.", "With spin–orbit coupling a gap in r²SCAN+rVV10 is usually too narrow, so it needn't be nearer the real one than the gap without."], "caution": "Some of these results are doubtful; see the notes after them.", "structure": {"cell": {"a": 6.521}, "sites": [["In", "4a", 0, 0, 0], ["Sb", "4c", 0.25, 0.25, 0.25]], "relaxed_in": "r²SCAN+rVV10", "starting_structure": "a measured one from the Crystallography Open Database"}, "values": {"host_band_gap_eV": 0.36, "stable_charges": [2, 1, 0], "further_charges_may_be_stable": true, "transition_levels": [{"charges": "+2/+1", "above_valence_band_eV": 0.09, "below_conduction_band_eV": 0.27}, {"charges": "+1/0", "above_valence_band_eV": null, "below_conduction_band_eV": null}], "formation_energy_with_fermi_level_at_valence_band_top_eV": {"+2": 1.79, "+1": 1.88, "0": null}, "formation_energy_with_fermi_level_in_mid_gap_eV": 2.07, "growth_for_these_energies": {"favours_the_defect": "most", "chemical_potentials_from_elements_at_0_K_eV": {"Fe": 0.0}, "in_equilibrium_with": ["elemental Fe"]}, "unpaired_electrons": {"+2": 4, "+1": 3}}, "ground_state": {"method": "r²SCAN+rVV10", "program": "our DFT code", "energy_above_hull_meV_per_atom": 0, "magnetic_order": "none"}, "notes_on_the_results": {"notes": ["Aligned by the mean electrostatic potential, HSE06's valence-band top lies 0.13 eV below r²SCAN+rVV10's, and its conduction-band bottom 0.13 eV above r²SCAN+rVV10's, whose gap is 0.11 eV with the supercell's settings. Spin–orbit coupling is left out, and may narrow that gap by up to a few tenths of an eV. Unless it is said below, a deep level stays put while those edges move, so its depth changes by that edge's shift.", "With r²SCAN+rVV10, VASP also relaxed the states that are stable or nearly so in a larger supercell, of 128 atoms whose images lie 18.4 Å apart, and corrected them likewise. That changed their energies by +0.06 eV at +2 and +0.05 eV at +1. The results include those changes, while the structures and any other state's energy are the first cell's. Counting from the valence-band top, the first cell alone gave (+2/+1) at 0.11 eV; (+1/0) not settled.", "The level (+1/0) isn't given: a further electron may well be held like the one before it, but this method can't show how deeply. It isn't known whether the defect can turn negative.", "At a charge of +2, with four unpaired electrons and 90% of the atoms' spin on one Fe, it has 4 Sb at 2.75 to 2.81 Å and 3 In at 3.16 to 3.32 Å. At a charge of +1, with three unpaired electrons and 96% of the atoms' spin on one Fe, it has 4 Sb at 2.80 Å and 5 In at 3.07 to 3.35 Å.", "Where Fe has a partly filled d or f shell, its levels are less sure, since r²SCAN misplaces such a shell. That near the valence-band top, and at so high a charge, (+2/+1) may not lie in the gap at all, given the error of the correction for the cell's size.", "These further numbers aren't settled. By r²SCAN+rVV10's own states, at +4, +2, +1, 0, −1 and −2, (+1/0) lies 0.58 eV inside the conduction band.", "These numbers aren't settled, and are only for information. With the Fermi level at the valence-band top, the formation energy came out at 2.25 eV or less at a charge of 0. A bound isn't a run's energy, but that of the next charge with a weakly bound carrier added.", "With the Fermi level at the valence-band top, the formation energy is 4.88 eV at a charge of +4, 4.17 eV at −1 and 5.64 eV at −2. By these runs those charges are never stable, and in a larger cell the defect may not keep them.", "The level (+2/+1) lies inside r²SCAN's own valence band, and would leave the gap if it moved with that edge to HSE06's. Only its likeliest places were calculated, so a lower one may have been missed. Only the nearest neighbours are listed, so longer bonds may be left out.", "The functionals r²SCAN+rVV10 and HSE06 agree that this defect can turn positive (a donor level), and that it is stable at a charge of +2, +1 and 0. A level counts here however deep it is, and needn't dope the crystal. Further charges may be stable in each. The defect has no settled list of charges in DD-RSH-CAM. The one level that can be compared is (+2/+1): r²SCAN+rVV10 and HSE06 put it 25% and 67% of the way up their gaps, and differ by 42% of the gap. Levels that aren't settled in r²SCAN+rVV10, HSE06 or DD-RSH-CAM are left out of this comparison, and the functionals may differ more on those. These results aren't independent: each hybrid starts from r²SCAN+rVV10's structures and spins and tries no other charge, and r²SCAN+rVV10 takes HSE06's band edges.", "The remaining notes are on the crystal's structure and ground state.", "In r²SCAN+rVV10, a gap as narrow as this crystal's is often half the real one, or less."]}, "run_times": {"this_property": ["Our DFT code, r²SCAN single point, 2 runs (2 atoms): 3 s (8×8×8 k-mesh) and 7 s (5×5×5 k-mesh) on 4 vCPUs (Intel Xeon).", "Our DFT code, r²SCAN single point with band energies, 4 runs (2 atoms, 7×7×7 k-mesh): from 4 s (bands at 4 k-points) to 12 s (bands at 2 k-points) on 4 vCPUs (Intel Xeon), summing to 30 s.", "Our DFT code, HSE06 single point (2 atoms, 6×6×6 k-mesh): 5 s on 16 vCPUs (Intel Xeon).", "Our DFT code, HSE06 single point with band energies, 3 runs (2 atoms, 6×6×6 k-mesh, bands at 2 k-points): 9 to 46 s each on 16 vCPUs (Intel Xeon), summing to 65 s.", "Our DFT code, r²SCAN DFPT permittivity and Born charges with their ground state (2 atoms, 5×5×5 k-mesh): 37 s on 4 vCPUs (Intel Xeon).", "Our DFT code, r²SCAN DFPT Γ-point phonons with their ground state (2 atoms, 5×5×5 k-mesh): 40 s on 4 vCPUs (Intel Xeon).", "pydefect, finite-size charge corrections, 48 runs: 1 to 3 s each on 4 vCPUs, summing to 99 s.", "Its runs, timed or not, include those on the perfect crystal, and any on an element, but not those behind its hull of competing phases."]}}